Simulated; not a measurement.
{"subject": "a clean grain boundary", "material": "Ag (fcc)", "boundary": "Σ15 (5-12)[11-2] symmetric tilt boundary", "method": "Plane-wave PAW DFT in our DFT code, at 0 K, without vibrations or spin–orbit coupling. The cell is a periodic bicrystal of 66 atoms, with two equivalent boundaries about 13 Å apart. r²SCAN relaxed its atoms (to 0.01 eV/Å, from a shaken start in place of the program's test for saddles) and its third vector, with the other two held at r²SCAN's bulk lattice. The boundary's energy is the bicrystal's excess over the perfect crystal, on the same k-points in the plane. The work of separation is the energy to part one boundary into two faces in the same repeat, so it has no plastic work and no larger reconstruction. The faces are as the cut leaves them, and may keep part of the boundary. r²SCAN relaxed the faces on a coarser mesh, and their energy is on the bicrystal's. The values in PBEsol and RPBE are single points on r²SCAN's structures, scaled evenly to each method's own bulk volume. The bicrystal's mesh has 80 k-points, a Gaussian smearing of 0.15 eV is extrapolated to none, and the smooth cutoff's middle is 450 eV in r²SCAN, 450 eV in PBEsol and 450 eV in RPBE. The search for lower electronic states was on for these energies.", "search": "Potentials only proposed the structures. 1,386 trials, many with annealing, varied the grains' slide and the boundary's number of atoms, in repeats of up to 2 coincidence cells. Most ran on the learned potential NEP89, and the learned potential PET-MAD ranked the best. The first two searches, which were independent, ended on the same energy. r²SCAN relaxed 4 candidates, and this is the lowest that ended soundly, or the simplest within 0.003 J/m² plus 0.7% of it. The cut is the weakest that the potential found among 58 flat and wavy ones, with the two weakest compared in r²SCAN.", "lab_check": "This sort missed its lab check, of clean boundaries in metals. The median of three of our higher-energy boundaries stood for a polycrystal. The energies were measured hot, and ours are at 0 K. Works of separation are unchecked.", "our_tests": "These are of samples from all our crystals. Of 62 boundaries searched again, about three times as long and from other seeds, 4 fell by 3 to 5% in energy and no other by over 1%. In 30, grains 1.7 times as thick changed the energy by 1.3% on average (at most 6.5%), and the excess volume by 0.03 Å (10% of its mean). Relaxing 13 again, with no symmetry and the program's own tolerances and test for saddles, left 12 within 0.5%, while one grain of the other transformed. On six, VASP's r²SCAN was within 3% of our DFT code's in the work of separation, and in the energy within 4%, or 0.003 J/m² for a twin of 0.02.", "geometry": {"relation": "The upper grain is the lower one turned by 180° about the boundary's normal.", "disorientation_deg": 48.2, "lower_grain's_directions": {"x": "[11-2]", "y": "[021]"}, "r²SCAN_lattice_constants_A": [4.105, 4.105, 4.105], "in_series": ["symmetric tilt about [11-2], at 78.5° (the tilt angle, which is 0° on (1-10))"]}, "boundary_energy_J_m2": {"r²SCAN": 0.542, "PBEsol": 0.647, "RPBE": 0.43}, "work_of_separation_J_m2": {"r²SCAN": 1.65, "PBEsol": 1.79, "RPBE": 0.94}, "agreement": "The methods agree on the sign of the boundary's energy, and span 40% of r²SCAN's value. The methods agree on the sign of the work of separation, and span 52% of r²SCAN's value.", "r²SCAN_plain_faces": {"about": "r²SCAN relaxed the perfect crystal's slab, 14 Å thick or more and in its smallest repeat, at the flat cut on this plane that the potential found weakest. Where the grains' planes differ, it's the mean of their two slabs. The work to those faces is the work of that cleaving less the boundary's energy.", "work_of_cleaving_the_perfect_crystal_J_m2": 2.2, "work_of_separation_to_those_faces_J_m2": 1.66}, "r²SCAN_form": {"about": "A bond joins atoms within 3.5 Å. An atom is disturbed if its nearest shells, of twelve or more atoms, lie, as a root mean square, over a tenth of the shortest bond from their places in either grain. A hole's radius is the distance from its middle to the nearest nucleus. Counts are for one boundary.", "excess_volume_A3_per_A2": 0.35, "repeat_in_coincidence_cells": 1, "repeat's_area_A2": 46.1, "the_boundary's_plane_is": "a mirror", "disturbed_atoms_per_nm2": 23.8, "net_bonds_missing_per_nm2": 10.8, "bonds_cut_in_separation_per_nm2": 41.2, "shortest_distances_A": {"bicrystal": {"Ag–Ag": 2.59}, "bulk": {"Ag–Ag": 2.9}}, "roomiest_hole's_radius_A": {"bicrystal": 2.45, "bulk": 2.05}}, "r²SCAN_sites": {"about": "The 12 most disturbed of the boundary's unlike sites, and then the bulk's.", "columns": ["element", "height_over_the_boundary_A", "in_each_repeat", "bonds", "shortest_bond_A", "mean_bond_A", "voronoi_volume_A3", "bader_charge_e"], "rows": [["Ag", 0.0, 1, 13, 2.98, 3.13, 21.2, 0.03], ["Ag", 0.0, 1, 11, 2.8, 2.89, 18.1, -0.01], ["Ag", 0.0, 1, 12, 2.9, 2.97, 18.8, 0.01], ["Ag", 1.3, 2, 10, 2.59, 2.84, 17.6, -0.03], ["Ag", 1.42, 2, 11, 2.82, 2.96, 19.2, 0.0], ["Ag", 1.37, 2, 11, 2.74, 2.89, 17.8, 0.0], ["Ag", 2.05, 2, 11, 2.79, 2.91, 18.4, 0.0], ["Ag", 3.22, 2, 12, 2.72, 2.93, 17.4, -0.01], ["Ag", 2.61, 2, 12, 2.8, 2.95, 18.1, 0.0], ["Ag", 2.46, 2, 12, 2.81, 2.91, 17.3, 0.0], ["Ag", 3.66, 2, 12, 2.71, 2.9, 17.2, 0.0], ["Ag", 3.88, 2, 12, 2.82, 2.92, 17.5, 0.0], ["Ag", "bulk", null, 12, 2.9, 2.9, 17.3, 0.0]]}, "r²SCAN_other_forms": [{"repeat_in_coincidence_cells": 1, "boundary_energy_J_m2": 0.544, "excess_volume_A3_per_A2": 0.26}, {"repeat_in_coincidence_cells": 1, "boundary_energy_J_m2": 0.547, "excess_volume_A3_per_A2": 0.27}], "r²SCAN_structure": {"about": "The relaxed bicrystal, in Cartesian Å. One boundary lies at z = 12.71, and the other at about 0.", "cell": [[5.028, 0.0, 0.0], [0.0, 9.179, 0.0], [0.0, 0.0, 25.425]], "atoms": ["Ag 1.27 5.03 0.00", "Ag 2.13 2.20 0.00", "Ag 0.50 7.91 0.00", "Ag 4.62 1.34 1.30", "Ag 3.81 4.14 1.37", "Ag 3.04 6.90 1.42", "Ag 2.08 0.30 2.05", "Ag 1.29 3.27 2.46", "Ag 0.52 6.04 2.61", "Ag 4.59 8.60 3.22", "Ag 3.71 2.32 3.66", "Ag 2.99 5.12 3.88", "Ag 2.10 7.77 4.30", "Ag 1.22 1.35 4.64", "Ag 0.43 4.17 5.02", "Ag 4.64 6.86 5.45", "Ag 3.76 0.44 5.81", "Ag 2.90 3.23 6.18", "Ag 2.13 5.95 6.54", "Ag 1.27 8.74 6.90", "Ag 0.38 2.31 7.26", "Ag 4.60 5.01 7.70", "Ag 3.81 7.83 8.07", "Ag 2.93 1.41 8.42", "Ag 2.04 4.06 8.83", "Ag 1.31 6.86 9.05", "Ag 0.44 0.58 9.50", "Ag 4.51 3.14 10.10", "Ag 3.74 5.91 10.25", "Ag 2.95 8.88 10.67", "Ag 1.99 2.28 11.29", "Ag 1.21 5.04 11.34", "Ag 0.41 7.84 11.42", "Ag 3.75 4.15 12.71", "Ag 2.90 6.98 12.71", "Ag 4.53 1.27 12.71", "Ag 0.41 7.84 14.01", "Ag 1.21 5.04 14.08", "Ag 1.99 2.28 14.14", "Ag 2.95 8.88 14.76", "Ag 3.74 5.91 15.18", "Ag 4.51 3.14 15.33", "Ag 0.44 0.58 15.93", "Ag 1.31 6.86 16.37", "Ag 2.04 4.06 16.60", "Ag 2.93 1.41 17.01", "Ag 3.81 7.83 17.36", "Ag 4.60 5.01 17.73", "Ag 0.38 2.31 18.16", "Ag 1.27 8.74 18.52", "Ag 2.13 5.95 18.89", "Ag 2.90 3.23 19.25", "Ag 3.76 0.44 19.62", "Ag 4.64 6.86 19.97", "Ag 0.43 4.17 20.41", "Ag 1.22 1.35 20.78", "Ag 2.10 7.77 21.13", "Ag 2.99 5.12 21.54", "Ag 3.71 2.32 21.77", "Ag 4.59 8.60 22.21", "Ag 0.52 6.04 22.81", "Ag 1.29 3.27 22.96", "Ag 2.08 0.30 23.38", "Ag 3.04 6.90 24.00", "Ag 3.81 4.14 24.06", "Ag 4.62 1.34 24.13"]}, "run_times": ["search for the boundary's low forms, on the learned potential NEP89 (in LAMMPS) and the learned potential PET-MAD, 2 runs: 299 to 301 s each on 16 vCPUs (Intel Xeon).", "r²SCAN relaxation of the bulk, in our DFT code (1 atoms): 17 s on 16 vCPUs (AMD EPYC).", "r²SCAN relaxation of one form of the boundary, with single points of it and of the perfect crystal, in our DFT code, 3 runs (66 to 68 atoms): 246 to 733 s each on 16 vCPUs (AMD EPYC, Intel Xeon).", "r²SCAN relaxation of one form of the boundary, with single points of it and of the perfect crystal, in our DFT code (134 atoms): 455 s on 32 vCPUs (Intel Xeon).", "r²SCAN single points of the bicrystal and the perfect crystal, in our DFT code, 3 runs (66 to 68 atoms): 33 to 58 s each on one H100.", "search for the weakest cut, on the learned potential PET-MAD (66 atoms): 104 s on 16 vCPUs (Intel Xeon).", "r²SCAN relaxation and single point of the cleaved cell, in our DFT code, 3 runs (38 to 66 atoms): 18 to 33 s each on one H100.", "PBEsol relaxation of the bulk, in our DFT code (1 atoms): 20 s on 16 vCPUs (AMD EPYC).", "PBEsol single points of the bicrystal and the perfect crystal, in our DFT code (66 atoms): 16 s on one H100.", "PBEsol single point of the cleaved cell, in our DFT code (66 atoms): 32 s on one H100.", "RPBE relaxation of the bulk, in our DFT code (1 atoms): 13 s on 16 vCPUs (AMD EPYC).", "RPBE single points of the bicrystal and the perfect crystal, in our DFT code (66 atoms): 18 s on one H100.", "RPBE single point of the cleaved cell, in our DFT code (66 atoms): 20 s on one H100.", "search for the perfect crystal's weakest flat cut, on the learned potential PET-MAD (38 atoms): 22 s on 8 vCPUs (AMD EPYC)."]}